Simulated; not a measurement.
{"formula": "Ca3Zn4Si4", "space_group": "Immm", "property": "surface energy and work function", "of": {"face": "(0 0 1)", "terminations": ["Zn, with Si at 1.15 Å beneath it as cut", "Ca, with Si at 1.10 Å beneath it as cut"]}, "method": {"name": "r²SCAN on a slab", "program": "dft", "known_error": "In our r²SCAN tests, work functions were 0.2 eV too low on average and up to 0.7 (37 faces of 16 crystals), and five elements' mean surface energies within 21% of measurement; compounds' are untested."}, "notes": ["The surface stress is rough: in our test on one face of a metal, it went from 0.8 to 1.9 N/m with the mesh and the thickness.", "The cut breaks 22.9 Ca–Zn (3.22 Å), 11.5 Ca–Si (3.22 Å) and 5.7 Zn–Si (2.39 Å) bonds per nm², for the two new faces together.", "The slab's two sides differ, so its energy and stress are their means, and any pair of numbers is in the order of the terminations.", "The slab is bare and stoichiometric. A learned potential (PET-OMat) chose its cut and starting positions, from which r²SCAN relaxed it, with its middle held. A reconstruction may have been missed, and no other thickness was tried."], "values": {"mean_surface_energy_J_per_m2": 1.07, "work_function_eV": [3.66, 2.27], "mean_tensile_surface_stress_averaged_over_directions_N_per_m": 0.4, "outer_atoms_move_out_from_slab_middle_A": [{"Zn": -0.19}, {"Ca": -0.3}]}, "structure": {"cell": {"a": 4.149, "b": 4.206, "c": 24.574}, "sites": [["Ca", "2a", 0, 0, 0], ["Ca", "4j", 0.5, 0, 0.1468], ["Zn", "4i", 0, 0, 0.2504], ["Zn", "4j", 0.5, 0, 0.4055], ["Si", "4i", 0, 0, 0.4523], ["Si", "4j", 0.5, 0, 0.3084]], "relaxed_in": "r²SCAN", "starting_structure": "a calculated one from the Open Quantum Materials Database", "slab": {"atoms": 22, "thickness_A": 12.3, "surface_cell": {"a": 4.15, "b": 8.41, "gamma": 90.0}}}, "ground_state": {"method": "r²SCAN", "program": "dft", "energy_above_hull_meV_per_atom": 3, "magnetic_order": "none"}, "notes_on_the_results": {"notes": ["Relaxing forms new Zn–Zn bonds of 2.61 Å, and doubles the face's cell."]}, "run_times": {"this_property": ["The learned potential PET-OMat, first guess at the structure, which DFT may not use (11 atoms): 18 s on 4 vCPUs (Intel Xeon).", "The learned potential PET-OMat, screening and relaxations of candidate slabs, 4 runs (at most 112 atoms): from 29 s (1 face) to 5.1 min (14 faces) on 16 vCPUs, summing to 6.9 min.", "r²SCAN relaxation in a fixed cell, 3 runs (cell with vacuum): from 24 s (22 atoms, 45 k-points, 4 steps) to 70 s (55 atoms, 18 k-points, 6 steps) on 16 vCPUs (Intel Xeon), summing to 2.7 min.", "r²SCAN single point, 6 runs: from 34 s (55 atoms, 42 k-points, cell with vacuum) to 2.1 min (22 atoms, 588 k-points) on 16 vCPUs, summing to 6.0 min.", "Together these used 4.2 vCPU-hours.", "These runs were for 3 cuts of its faces together."]}}